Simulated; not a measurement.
{"material": "amorphous SiO₂/largely crystalline HfO₂ with an oxide layer of 75% Sc and 25% Y", "family": "dipole layers between amorphous silica and largely crystalline hafnia", "design": {"dopant": "Y", "codopant": "Sc", "share": 75}, "added_cations_1e14_per_cm2": {"Sc": 5.44, "Y": 1.81}, "method": "Learned potentials made this structure. NEP89 quenched the two films, and PET-MAD relaxed them, and then, with every mass set to 25 u, melted the middle of the stack at 5000 K, held it at 3200 K for 4.5 ps, cooled it to 1400 K in 9 ps and then to 100 K, and relaxed it. r²SCAN at 500 eV (PAW, Γ point, dipole correction) then relaxed it for up to 12 steps, towards 0.12 eV/Å. Atoms tagged 0 stayed where the potentials put them, and those tagged 2 moved as one body. The undoped stacks' and crystalline oxides' values were calculated beforehand in the DFT code, with the same PAW files. A threshold shift is the vacuum step of a blank, which is the same stack with a layer of HfO₂, less this stack's.", "check_against_measurements": "This method missed its check: for six elements, differences between mean shifts were 0.32 V off, where 0.25 was allowed and predicting no change gives 0.44. That supports a large change's direction, and not its size. The other quantities are unchecked. Measured with Sc alone, in other stacks: −0.05 V for a whole film of its oxide, with fixed charge taken out (Adachi et al., ECS Transactions 11(4), 157, 2007). Measured with Y alone, in other stacks: −0.14 V for 0.1 nm of its oxide, and −0.22 V for 0.7 nm (Zheng et al., IEEE Transactions on Electron Devices, 2022).", "limits": "There is no silicon channel, gate metal or fixed charge, and the layer was put at the interface by hand. The potentials have no explicit long-range electrostatics. PET-MAD's energies favour large dipoles more than r²SCAN's do, so it probably exaggerates differences between layers. The slab's free faces can set its gap. The melt's height is fixed by an assumed volume for each oxide, which the added thickness mostly repeats.", "note": "This is one small glass. Its step scatters from glass to glass by 0.6 to 1.2 V, depending on the layer, so only the mean of many is a prediction. A state's shares are as the DFT code divides it among the atoms, and another division would give other shares.", "zero_of_the_shifts": "The blank only adds HfO₂ to HfO₂, which should shift nothing, yet its vacuum step lies 0.26 ± 0.05 V from that of the stack with no layer, for an unknown cause. So the zero of these shifts is unsure by about that much, and those from the blank were mostly more negative than the measured ones. This layer's mean shift is negative from the blank and positive from the stack with no layer, so the calculation doesn't show which way it moves a threshold.", "threshold_shift_of_all_cells_V": {"mean": -0.136, "standard_error": 0.066, "cells": 128, "mean_from_the_stack_with_no_layer": 0.129}, "r2SCAN": {"vacuum_step_hafnia_less_silica_eV": -1.925, "slab_gap_eV": 4.35, "highest_filled_state_shares": {"Si": 0.02, "O": 0.95, "Hf": 0.01, "Y": 0.01, "Sc": 0.01}, "lowest_empty_state_shares": {"Si": 0.0, "O": 0.38, "Hf": 0.57, "Y": 0.0, "Sc": 0.05}, "threshold_shift_V": 0.093, "largest_force_left_eV_per_angstrom": 0.259, "dopants": {"Sc": {"effective_coordination_number": 4.74, "oxygen_bond_angstrom": 2.078, "share_of_its_oxygens_on_Si": 0.61, "share_of_its_oxygens_on_Hf": 0.43}, "Y": {"effective_coordination_number": 4.56, "oxygen_bond_angstrom": 2.211, "share_of_its_oxygens_on_Si": 0.78, "share_of_its_oxygens_on_Hf": 0.33}}, "Si_O_Si_bridges": 40, "oxygens_on_one_Si": 16, "O_O_bonds": 0}, "structure_from_the_learned_potentials": {"cell_angstrom": [10.5, 10.5, 29.0], "elements": "Si O O O O Si O Si O O O O O O O O Si O O O O Si Si O Si Si Si Si O O O O O O O O O Si O O O Si Si O O O Si O Si Si Si Si O O Si O O O O O O O Si Si O O Si Si O Si O O Hf O O O Hf O O Hf O Hf Hf Hf O O O Hf Hf Hf O O O O O O O O O O O Hf O Hf Hf O O O Hf Hf O Hf O Hf O O O O O Hf Hf O O O O O Hf O O O O Hf Hf O Hf O O O O O O O Hf Hf Y Y O O O Sc O Sc O Sc O Sc O O O O O Sc O Sc", "tags": "11111001100110100000000001110111011111111100100110011011011010110000000121211111112121121212121212212222112111111121222221222111221221112222122211111111111111111111", "positions_angstrom": [[10.384, 7.164, 12.847], [6.78, 4.028, 12.472], [8.443, 9.445, 13.21], [8.822, 6.753, 12.984], [4.115, 0.042, 10.47], [8.188, 0.898, 6.886], [1.486, 5.811, 5.237], [2.721, 0.238, 11.252], [0.552, 8.897, 16.479], [5.612, 6.841, 7.234], [10.018, 4.666, 8.496], [8.235, 2.462, 10.806], [8.012, 1.256, 15.133], [2.063, 1.444, 7.857], [8.647, 9.058, 10.494], [3.98, 1.221, 5.908], [5.26, 0.381, 6.479], [0.76, 6.857, 7.552], [5.217, 0.581, 8.08], [10.128, 4.132, 5.99], [8.543, 2.496, 7.213], [6.962, 6.324, 8.032], [1.515, 7.2, 6.146], [6.756, 0.891, 6.074], [4.861, 9.972, 9.188], [2.106, 5.816, 11.281], [9.788, 1.925, 10.752], [8.776, 2.69, 14.816], [9.312, 0.175, 5.912], [5.797, 6.85, 12.845], [8.92, 2.728, 13.221], [3.258, 6.81, 11.85], [3.102, 7.544, 6.36], [0.094, 8.555, 12.046], [2.662, 1.786, 11.689], [2.601, 9.872, 12.585], [6.244, 9.385, 9.787], [1.787, 3.084, 12.02], [1.595, 10.472, 10.092], [10.218, 1.576, 9.232], [6.649, 5.678, 9.479], [6.545, 0.803, 14.391], [1.259, 4.335, 5.95], [4.125, 8.691, 8.495], [1.638, 5.96, 9.743], [7.865, 5.227, 7.167], [2.407, 1.551, 6.227], [1.018, 6.259, 16.663], [0.173, 7.432, 15.908], [0.943, 5.465, 8.373], [9.067, 4.085, 7.245], [7.713, 9.16, 9.177], [10.143, 2.624, 15.694], [0.387, 9.993, 7.776], [9.33, 9.583, 11.874], [5.506, 1.89, 15.044], [1.448, 0.438, 5.531], [9.856, 0.591, 11.67], [4.049, 5.302, 13.974], [7.754, 7.709, 8.465], [0.351, 3.02, 11.252], [8.077, 10.421, 8.231], [7.572, 2.629, 12.288], [4.188, 6.709, 13.219], [0.643, 8.482, 5.594], [5.111, 9.277, 6.155], [0.287, 9.986, 6.153], [4.492, 8.036, 7.038], [2.027, 2.975, 5.493], [0.948, 0.635, 8.777], [1.867, 4.512, 7.454], [2.633, 4.312, 11.42], [8.458, 9.666, 22.224], [6.447, 6.778, 15.637], [4.577, 9.66, 23.711], [2.918, 2.615, 16.494], [9.859, 1.1, 19.608], [0.955, 0.731, 18.204], [8.615, 2.647, 20.064], [2.119, 6.319, 18.462], [8.265, 9.309, 16.172], [4.846, 7.949, 19.507], [0.623, 0.905, 23.321], [2.332, 9.692, 17.975], [7.343, 0.918, 21.941], [8.683, 6.083, 20.218], [0.632, 7.572, 14.306], [5.875, 0.912, 23.335], [7.158, 6.39, 17.536], [3.215, 6.15, 22.23], [0.608, 5.964, 19.684], [1.768, 9.652, 23.749], [5.968, 8.248, 17.689], [4.578, 6.154, 23.712], [8.57, 4.937, 17.928], [1.77, 6.15, 23.749], [1.563, 3.279, 13.583], [7.023, 6.166, 23.763], [1.773, 2.651, 23.748], [3.497, 6.327, 20.104], [4.628, 4.41, 21.747], [0.626, 7.903, 23.326], [4.624, 0.908, 21.749], [0.625, 4.403, 23.325], [2.066, 2.635, 18.538], [3.381, 2.692, 20.164], [4.58, 2.662, 23.704], [5.591, 2.729, 19.023], [4.928, 2.302, 16.918], [9.849, 7.704, 19.702], [3.509, 9.598, 19.885], [4.954, 0.814, 19.621], [5.566, 4.16, 16.755], [9.776, 4.344, 19.595], [9.87, 0.917, 21.738], [5.984, 0.59, 17.703], [9.875, 7.911, 21.742], [4.628, 7.902, 21.752], [9.828, 9.666, 23.696], [5.874, 4.412, 23.337], [8.461, 6.166, 22.23], [6.132, 9.621, 19.841], [7.346, 7.914, 21.945], [7.023, 2.664, 23.757], [7.02, 9.664, 23.754], [8.961, 9.681, 20.003], [4.685, 4.413, 19.612], [8.414, 7.792, 18.289], [2.097, 0.903, 21.933], [9.829, 6.161, 23.703], [1.137, 8.297, 18.94], [8.459, 2.667, 22.226], [3.214, 9.654, 22.232], [3.483, 7.797, 17.887], [7.475, 9.715, 18.153], [0.651, 2.651, 19.983], [9.872, 4.414, 21.741], [2.101, 7.901, 21.94], [7.345, 4.419, 21.946], [2.097, 4.402, 21.935], [8.846, 0.721, 17.89], [9.831, 2.662, 23.698], [5.876, 7.91, 23.339], [3.213, 2.654, 22.227], [5.941, 4.711, 14.678], [7.188, 5.975, 11.486], [3.107, 4.512, 18.371], [3.511, 1.015, 18.242], [0.858, 0.368, 14.817], [9.76, 0.119, 16.152], [0.751, 6.0, 12.175], [2.084, 9.313, 14.346], [6.104, 9.763, 14.697], [1.572, 2.178, 15.103], [5.879, 6.045, 19.096], [4.819, 8.565, 15.902], [9.191, 6.769, 15.826], [3.204, 9.748, 16.11], [3.76, 7.889, 14.3], [6.727, 1.337, 12.84], [8.13, 4.075, 15.302], [9.838, 4.712, 16.452], [0.489, 3.915, 17.89], [7.755, 8.148, 14.555]]}, "structure_after_r2SCAN": {"cell_angstrom": [10.5, 10.5, 29.0], "elements": "Si O O O O Si O Si O O O O O O O O Si O O O O Si Si O Si Si Si Si O O O O O O O O O Si O O O Si Si O O O Si O Si Si Si Si O O Si O O O O O O O Si Si O O Si Si O Si O O Hf O O O Hf O O Hf O Hf Hf Hf O O O Hf Hf Hf O O O O O O O O O O O Hf O Hf Hf O O O Hf Hf O Hf O Hf O O O O O Hf Hf O O O O O Hf O O O O Hf Hf O Hf O O O O O O O Hf Hf Y Y O O O Sc O Sc O Sc O Sc O O O O O Sc O Sc", "tags": "11111001100110100000000001110111011111111100100110011011011010110000000121211111112121121212121212212222112111111121222221222111221221112222122211111111111111111111", "positions_angstrom": [[10.284, 7.214, 12.766], [6.613, 4.156, 12.332], [8.326, 9.441, 13.274], [8.728, 6.791, 12.768], [4.11, -0.045, 10.505], [8.188, 0.898, 6.886], [1.486, 5.811, 5.237], [2.697, 0.365, 11.15], [0.01, 8.81, 16.421], [5.612, 6.841, 7.234], [10.018, 4.666, 8.496], [8.167, 2.555, 10.696], [7.718, 1.294, 14.972], [2.063, 1.444, 7.857], [8.629, 9.066, 10.538], [3.98, 1.221, 5.908], [5.26, 0.381, 6.479], [0.76, 6.857, 7.552], [5.217, 0.581, 8.08], [10.128, 4.132, 5.99], [8.543, 2.496, 7.213], [6.962, 6.324, 8.032], [1.515, 7.2, 6.146], [6.756, 0.891, 6.074], [4.861, 9.972, 9.188], [2.103, 5.939, 11.243], [9.723, 1.998, 10.736], [8.521, 2.717, 14.686], [9.312, 0.175, 5.912], [5.759, 7.189, 12.825], [8.73, 2.813, 13.108], [3.224, 7.004, 11.741], [3.102, 7.544, 6.36], [0.063, 8.719, 12.187], [2.676, 1.979, 11.117], [2.461, 10.348, 12.647], [6.25, 9.386, 9.784], [1.804, 3.111, 11.857], [1.57, 10.396, 10.064], [10.232, 1.589, 9.253], [6.589, 5.668, 9.447], [6.21, 1.001, 14.216], [1.259, 4.335, 5.95], [4.125, 8.691, 8.495], [1.68, 5.978, 9.697], [7.865, 5.227, 7.167], [2.407, 1.551, 6.227], [0.587, 6.17, 16.57], [-0.158, 7.356, 15.763], [0.943, 5.465, 8.373], [9.067, 4.085, 7.245], [7.724, 9.164, 9.185], [9.901, 2.757, 15.522], [0.387, 9.993, 7.776], [9.218, 9.662, 11.945], [5.254, 2.142, 14.941], [1.448, 0.438, 5.531], [9.703, 0.678, 11.688], [3.953, 5.526, 13.799], [7.754, 7.709, 8.465], [0.278, 3.106, 11.256], [8.077, 10.421, 8.231], [7.415, 2.764, 12.128], [4.13, 6.964, 13.138], [0.643, 8.482, 5.594], [5.111, 9.277, 6.155], [0.287, 9.986, 6.153], [4.492, 8.036, 7.038], [2.027, 2.975, 5.493], [0.948, 0.635, 8.777], [1.867, 4.512, 7.454], [2.611, 4.451, 11.493], [7.806, 9.476, 22.114], [6.213, 6.524, 15.49], [3.925, 9.469, 23.601], [2.525, 2.492, 16.4], [9.22, 0.916, 19.476], [0.353, 0.603, 18.132], [7.988, 2.466, 19.927], [1.465, 6.075, 18.441], [7.589, 9.143, 16.001], [4.174, 7.763, 19.382], [-0.029, 0.715, 23.211], [1.667, 9.502, 17.875], [6.691, 0.727, 21.831], [8.007, 5.88, 20.106], [0.504, 7.48, 14.254], [5.222, 0.722, 23.225], [6.435, 6.087, 17.429], [2.563, 5.96, 22.12], [-0.048, 5.832, 19.68], [1.116, 9.462, 23.639], [5.286, 8.032, 17.496], [3.925, 5.964, 23.602], [8.062, 4.84, 17.781], [1.118, 5.96, 23.639], [1.747, 2.941, 13.442], [6.37, 5.976, 23.653], [1.12, 2.461, 23.638], [2.849, 6.096, 20.036], [3.975, 4.22, 21.637], [-0.027, 7.713, 23.216], [3.971, 0.717, 21.639], [-0.028, 4.212, 23.215], [1.481, 2.463, 18.444], [2.767, 2.504, 20.058], [3.928, 2.472, 23.594], [4.982, 2.518, 18.9], [4.49, 2.246, 16.852], [9.156, 7.531, 19.582], [2.843, 9.447, 19.835], [4.269, 0.612, 19.52], [5.223, 4.193, 16.807], [9.159, 4.193, 19.481], [9.218, 0.727, 21.628], [5.313, 0.344, 17.373], [9.222, 7.721, 21.632], [3.975, 7.712, 21.642], [9.175, 9.476, 23.586], [5.222, 4.222, 23.227], [7.808, 5.976, 22.12], [5.464, 9.452, 19.642], [6.693, 7.724, 21.834], [6.371, 2.473, 23.647], [6.368, 9.473, 23.644], [8.271, 9.502, 19.889], [4.094, 4.254, 19.536], [7.75, 7.582, 18.132], [1.444, 0.712, 21.823], [9.177, 5.97, 23.593], [0.416, 8.157, 18.86], [7.806, 2.476, 22.116], [2.561, 9.463, 22.122], [2.756, 7.63, 17.915], [6.87, 9.477, 17.992], [0.015, 2.486, 19.839], [9.22, 4.224, 21.631], [1.449, 7.711, 21.83], [6.693, 4.229, 21.836], [1.445, 4.212, 21.825], [8.261, 0.482, 17.729], [9.179, 2.472, 23.588], [5.224, 7.72, 23.229], [2.561, 2.464, 22.117], [5.589, 4.526, 14.593], [7.034, 6.095, 11.418], [2.587, 4.33, 18.261], [2.884, 0.821, 18.141], [0.337, 0.25, 14.722], [9.141, -0.108, 15.927], [0.699, 6.133, 12.046], [1.714, 9.342, 14.116], [5.622, 10.042, 14.448], [1.227, 1.996, 14.969], [5.222, 5.916, 19.1], [4.466, 8.99, 15.774], [8.89, 6.726, 15.52], [2.621, 9.687, 16.02], [3.565, 8.116, 14.157], [6.485, 1.529, 12.682], [7.765, 4.032, 15.184], [9.407, 4.734, 16.357], [0.036, 3.956, 17.861], [7.392, 7.906, 14.363]]}, "run_times": ["melt and quench of 2 cells with the learned potential PET-MAD, 64 runs (164 atoms): 3,015 to 5,520 s each on 4 vCPUs (AMD EPYC, Intel Xeon).", "r²SCAN relaxation, 128 runs (164 atoms): 101 to 997 s each on 16 vCPUs (AMD EPYC, Intel Xeon).", "HSE06 single point, 4 runs (164 atoms): 421 to 898 s each on 16 vCPUs (AMD EPYC, Intel Xeon)."]}